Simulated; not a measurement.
{"formula": "RuO(PO4)", "space_group": "C2/c", "property": "band gap and magnetic moments under pressure", "method": {"name": "r²SCAN, from cells of slightly less and more volume with the shape and atoms relaxed, at 0 K", "program": "dft", "known_error": "In our tests of r²SCAN on nine mostly stiff crystals without moments, the gap's dE/d ln V was on average 1.0 eV from the measured one and its dE/dP 7 meV per GPa, though a soft crystal's error per GPa can be many times that, and those tests say nothing of a magnet's slopes."}, "notes": ["The remaining notes are on the crystal's structure and ground state.", "r²SCAN can choose the wrong magnetic order, or give one to a crystal that really has none."], "caution": "The crystal's structure or ground state is in some doubt; see the notes after the results.", "structure": {"cell": {"a": 7.287, "b": 7.187, "c": 7.175, "beta": 119.74}, "sites": [["Ru", "4a", 0, 0, 0], ["P", "4e", 0, 0.3809, 0.25], ["O", "4e", 0, 0.9371, 0.25], ["O", "8f", -0.0084, 0.2623, 0.0668], ["O", "8f", 0.1903, 0.5114, 0.3423]], "relaxed_in": "r²SCAN", "starting_structure": "a calculated one from the Alexandria database"}, "values": {"gap_slope_with_pressure_meV_per_GPa": -25.3, "gap_slope_with_log_volume_eV": 1.49, "least_direct_gap_slope_with_log_volume_eV": 1.49, "log_moment_slope_with_log_volume": -0.03, "hydrostatic_bulk_modulus_GPa": 58.8}, "ground_state": {"method": "r²SCAN", "program": "dft", "energy_above_hull_meV_per_atom": 7, "band_gap_eV": 0.57, "magnetic_order": "antiferromagnetic"}, "notes_on_the_results": {"notes": ["With 2% less and more volume (steps of 0.02 in ln V), and the shape and atoms relaxed, in the same magnetic order, the pressure changes by +1.31 and −1.05 GPa, which is a bulk modulus of 58.8 GPa. Each 1% of volume changes a by −0.06%, b by 0.88% and c by 0.07%, and the angles too.", "The r²SCAN gap changes by −28 meV when squeezed and by +31 meV when stretched, so dE/d ln V is 1.49 eV and dE/dP is −25.3 meV per GPa.", "The gap stays direct, so the least direct gap has nearly the same slope.", "The integral of the spin density's size, which is 0.31 μB per atom, changes by +0.02% when squeezed and by −0.10% when stretched, so d ln m/d ln V is −0.03.", "The remaining notes are on the crystal's structure and ground state.", "The crystal lies 7 meV per atom above another structure of this formula, one from our own calculations in space group C2/c too but with its atoms arranged differently.", "Without a U, the gap in r²SCAN of a compound with moments on an open d shell can be several times too narrow.", "The ground state leaves out spin–orbit coupling, which is strong on Ru, and can change or remove the moments, and with them the order and any gap."]}, "run_times": {"this_property": ["r²SCAN relaxation in a fixed cell, 7 runs (28 atoms, 120 k-points, spin-polarised): from 25 s (3 steps) to 44 s (4 steps) on 16 vCPUs (AMD EPYC), summing to 4.4 min.", "r²SCAN single point with band energies, 3 runs (28 atoms, 120 k-points, bands at 55 k-points, spin-polarised): 23 to 34 s each on 16 vCPUs (AMD EPYC), summing to 88 s.", "Together these used 93 vCPU-minutes."]}}